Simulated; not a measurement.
{"material": "amorphous SiO₂/largely crystalline HfO₂ with an oxide layer of 75% Eu and 25% Rb", "family": "dipole layers between amorphous silica and largely crystalline hafnia", "design": {"dopant": "Rb", "codopant": "Eu", "share": 75}, "added_cations_1e14_per_cm2": {"Eu": 5.44, "Rb": 1.81}, "method": "Learned potentials made this structure. NEP89 quenched the two films, and PET-MAD relaxed them, and then, with every mass set to 25 u, melted the middle of the stack at 5000 K, held it at 3200 K for 4.5 ps, cooled it to 1400 K in 9 ps and then to 100 K, and relaxed it. r²SCAN in VASP at 420 eV (PAW, Γ point, dipole correction) then relaxed it for up to 12 steps, towards 0.12 eV/Å. Atoms tagged 0 stayed where the potentials put them, and those tagged 2 moved as one body. A threshold shift is the vacuum step of a blank, which is the same stack with a layer of HfO₂, less this stack's. The learned potential is poor for open 4f shells, so it melted Y in place of Eu, and only the DFT relaxation tells the two apart. There Eu is trivalent, with its 4f electrons held in the core, so their levels are left out of the gap. Our DFT code has no PAW file of Eu, Gd or Yb with 4f in the core, so VASP calculated these cells. The undoped ones are our DFT code's.", "check_against_measurements": "This method missed its check: for six elements, differences between mean shifts were 0.32 V off, where 0.25 was allowed and predicting no change gives 0.44. That supports a large change's direction, and not its size. The other quantities are unchecked. No measured shift was compared for Eu. No measured shift was compared for Rb.", "limits": "There is no silicon channel, gate metal or fixed charge, and the layer was put at the interface by hand. The potentials have no explicit long-range electrostatics. PET-MAD's energies favour large dipoles more than r²SCAN's do, so it probably exaggerates differences between layers. The slab's free faces can set its gap. The melt's height is fixed by an assumed volume for each oxide, which the added thickness mostly repeats.", "note": "This is one small glass. Its step scatters from glass to glass by 0.6 to 1.2 V, depending on the layer, so only the mean of many is a prediction. A state's shares are of its weight inside VASP's PAW spheres, and another division would give other shares.", "zero_of_the_shifts": "The blank only adds HfO₂ to HfO₂, which should shift nothing, yet its vacuum step lies 0.26 ± 0.05 V from that of the stack with no layer, for an unknown cause. So the zero of these shifts is unsure by about that much, and those from the blank were mostly more negative than the measured ones.", "threshold_shift_of_all_cells_V": {"mean": -0.809, "standard_error": 0.083, "cells": 127, "mean_from_the_stack_with_no_layer": -0.547}, "r2SCAN": {"vacuum_step_hafnia_less_silica_eV": -0.746, "slab_gap_eV": 4.174, "highest_filled_state_shares": {"O": 0.93, "Si": 0.0, "Hf": 0.04, "Eu": 0.02, "Rb": 0.0}, "lowest_empty_state_shares": {"O": 0.17, "Si": 0.0, "Hf": 0.65, "Eu": 0.17, "Rb": 0.01}, "threshold_shift_V": -0.825, "largest_force_left_eV_per_angstrom": 0.258, "dopants": {"Eu": {"effective_coordination_number": 5.13, "oxygen_bond_angstrom": 2.299, "share_of_its_oxygens_on_Si": 0.4, "share_of_its_oxygens_on_Hf": 0.64}, "Rb": {"effective_coordination_number": 8.82, "oxygen_bond_angstrom": 3.012, "share_of_its_oxygens_on_Si": 0.48, "share_of_its_oxygens_on_Hf": 0.48}}, "Si_O_Si_bridges": 43, "oxygens_on_one_Si": 10, "O_O_bonds": 0}, "structure_from_the_learned_potentials": {"cell_angstrom": [10.5, 10.5, 29.0], "elements": "O Si Si O O Si Si O O Si O O O O O O Si Si O O O O O Si O O O O O Si O O Si Si Si O O O O O Si O Si O O Si O Si O O O O O O Si Si Si O Si O Si O O O O O Si Si Si O O O O O O O Hf O O Hf Hf O Hf O Hf O O Hf O O O Hf O O Hf O Hf O O Hf O O O O Hf O O O Hf Hf O O O Hf O Hf O Hf O O O Hf O Hf O Hf O O O Hf O O Hf O O Hf O Hf O O O Hf O O O Eu O Eu Eu O O O Rb O O Eu Rb O Eu Eu O O", "tags": "011101101001001000001100111100000101100011010011010001100011010011011000122121121211212112122221111211222212211222212111211221121211122122112122111111111111111111", "positions_angstrom": [[3.617, 1.126, 7.259], [10.327, 2.841, 10.69], [7.414, 2.143, 10.943], [7.902, 0.857, 10.035], [2.63, 7.328, 5.433], [6.794, 5.675, 11.612], [2.561, 1.803, 11.417], [6.095, 4.151, 5.67], [7.54, 6.191, 13.008], [1.507, 3.139, 6.055], [9.418, 0.23, 5.886], [1.77, 8.103, 9.842], [2.141, 4.634, 5.816], [0.182, 6.115, 5.878], [6.316, 2.88, 9.996], [10.441, 2.784, 5.723], [6.279, 2.517, 5.86], [1.749, 6.162, 6.209], [7.219, 9.412, 6.738], [8.988, 1.961, 7.809], [2.586, 0.172, 11.92], [9.11, 4.763, 14.466], [2.459, 2.173, 5.159], [8.832, 9.543, 6.839], [7.157, 10.416, 14.308], [4.325, 8.936, 10.653], [10.32, 9.478, 11.157], [3.655, 8.436, 13.133], [9.32, 8.074, 6.443], [2.61, 7.685, 8.528], [4.846, 8.746, 6.2], [6.202, 2.205, 7.459], [6.778, 5.261, 6.66], [7.628, 5.435, 14.522], [9.443, 6.507, 6.814], [1.057, 2.483, 11.708], [5.828, 4.529, 12.096], [1.699, 2.822, 7.65], [9.465, 6.393, 8.446], [7.808, 2.2, 5.408], [0.636, 8.113, 11.002], [5.884, 6.861, 10.918], [3.26, 8.761, 5.976], [10.134, 6.776, 10.927], [5.09, 1.649, 5.143], [9.194, 1.832, 6.185], [2.841, 1.733, 9.804], [3.894, 9.611, 12.099], [9.324, 9.931, 8.338], [7.997, 5.423, 10.529], [3.969, 6.852, 8.842], [2.619, 8.9, 7.454], [6.53, 4.688, 8.16], [10.395, 4.32, 9.98], [6.137, 0.874, 13.574], [3.077, 2.262, 8.286], [6.088, 8.315, 7.106], [6.265, 6.781, 6.615], [9.478, 5.68, 9.91], [3.564, 2.642, 12.293], [3.602, 1.123, 5.628], [6.856, 1.733, 12.377], [8.343, 5.433, 6.316], [1.749, 6.509, 7.816], [8.832, 2.872, 11.344], [1.215, 7.853, 12.497], [5.746, 3.326, 8.537], [9.168, 0.887, 9.004], [5.016, 7.692, 9.849], [5.972, 8.356, 8.738], [3.092, 10.142, 5.126], [4.138, 3.494, 8.386], [1.418, 9.265, 17.991], [0.38, 7.986, 21.851], [0.428, 9.738, 23.806], [1.692, 9.54, 20.32], [1.794, 9.736, 22.331], [1.579, 6.391, 20.012], [6.677, 9.838, 20.189], [7.043, 2.729, 22.349], [2.637, 8.005, 18.994], [5.632, 0.984, 21.861], [8.352, 2.361, 18.784], [3.252, 0.899, 18.979], [9.635, 4.48, 23.441], [1.873, 9.471, 15.092], [8.487, 9.734, 23.871], [0.724, 4.537, 19.71], [9.474, 8.538, 14.1], [8.154, 4.479, 22.062], [4.055, 3.335, 16.569], [7.043, 6.23, 22.349], [3.23, 9.734, 23.865], [8.489, 6.233, 23.871], [1.794, 2.735, 22.328], [4.667, 6.339, 19.143], [5.976, 7.939, 19.659], [0.007, 0.964, 14.785], [8.199, 2.572, 16.751], [7.046, 9.731, 22.344], [1.174, 1.541, 17.497], [6.327, 4.398, 17.798], [5.673, 2.729, 23.821], [5.627, 4.479, 21.863], [1.793, 6.236, 22.33], [2.909, 7.986, 22.047], [9.349, 9.63, 16.825], [8.158, 7.981, 22.057], [9.633, 7.982, 23.441], [5.706, 4.623, 19.706], [6.986, 6.209, 20.274], [5.629, 7.975, 21.862], [8.488, 2.729, 23.874], [9.635, 0.983, 23.44], [5.674, 6.228, 23.822], [3.242, 7.961, 15.011], [0.378, 4.485, 21.849], [2.975, 2.715, 18.132], [6.125, 1.423, 18.036], [1.386, 6.691, 15.169], [0.43, 2.735, 23.806], [6.133, 2.83, 16.506], [6.982, 2.822, 20.196], [4.376, 4.483, 23.443], [5.672, 9.732, 23.812], [2.336, 5.253, 16.125], [1.568, 2.727, 20.086], [2.911, 0.984, 22.045], [1.834, 4.439, 18.008], [4.376, 7.982, 23.443], [4.345, 3.135, 19.522], [6.465, 4.386, 14.976], [1.086, 0.716, 19.504], [2.907, 4.488, 22.047], [0.429, 6.233, 23.807], [5.172, 0.72, 19.677], [0.382, 0.989, 21.849], [4.378, 0.982, 23.441], [1.395, 3.86, 15.184], [9.608, 0.939, 19.249], [8.16, 0.982, 22.054], [0.609, 10.302, 16.454], [3.231, 2.735, 23.858], [3.23, 6.236, 23.862], [10.435, 1.53, 9.748], [0.503, 9.942, 13.255], [3.925, 5.744, 14.98], [4.585, 3.878, 13.68], [10.313, 6.676, 13.714], [9.506, 3.979, 18.996], [3.052, 7.113, 17.184], [7.542, 6.647, 15.571], [7.651, 9.053, 11.692], [5.088, 0.025, 12.661], [5.064, 8.286, 15.636], [5.524, 6.484, 16.78], [9.398, 8.316, 19.382], [4.308, 9.114, 19.374], [7.706, 8.871, 15.713], [10.032, 2.922, 15.42], [5.507, 1.958, 14.631], [6.76, 7.961, 17.869]]}, "structure_after_r2SCAN": {"cell_angstrom": [10.5, 10.5, 29.0], "elements": "O Si Si O O Si Si O O Si O O O O O O Si Si O O O O O Si O O O O O Si O O Si Si Si O O O O O Si O Si O O Si O Si O O O O O O Si Si Si O Si O Si O O O O O Si Si Si O O O O O O O Hf O O Hf Hf O Hf O Hf O O Hf O O O Hf O O Hf O Hf O O Hf O O O O Hf O O O Hf Hf O O O Hf O Hf O Hf O O O Hf O Hf O Hf O O O Hf O O Hf O O Hf O Hf O O O Hf O O O Eu O Eu Eu O O O Rb O O Eu Rb O Eu Eu O O", "tags": "011101101001001000001100111100000101100011010011010001100011010011011000122121121211212112122221111211222212211222212111211221121211122122112122111111111111111111", "positions_angstrom": [[3.617, 1.126, 7.259], [10.364, 2.858, 10.681], [7.437, 2.185, 10.918], [7.92, 0.881, 10.035], [2.63, 7.328, 5.433], [6.813, 5.675, 11.577], [2.61, 1.807, 11.391], [6.095, 4.151, 5.67], [7.671, 6.187, 12.904], [1.507, 3.139, 6.055], [9.418, 0.23, 5.886], [1.755, 8.15, 9.79], [2.141, 4.634, 5.816], [0.182, 6.115, 5.878], [6.333, 2.906, 9.982], [10.441, 2.784, 5.723], [6.279, 2.517, 5.86], [1.749, 6.162, 6.209], [7.219, 9.412, 6.738], [8.988, 1.961, 7.809], [2.65, 0.185, 11.873], [9.307, 4.803, 14.403], [2.459, 2.173, 5.159], [8.832, 9.543, 6.839], [7.304, 10.553, 14.182], [4.359, 8.976, 10.61], [10.27, 9.553, 11.021], [3.757, 8.41, 13.05], [9.32, 8.074, 6.443], [2.61, 7.685, 8.528], [4.846, 8.746, 6.2], [6.202, 2.205, 7.459], [6.778, 5.261, 6.66], [7.821, 5.476, 14.412], [9.443, 6.507, 6.814], [1.083, 2.44, 11.698], [5.816, 4.575, 12.089], [1.699, 2.822, 7.65], [9.465, 6.393, 8.446], [7.808, 2.2, 5.408], [0.613, 8.203, 10.923], [5.917, 6.879, 10.895], [3.26, 8.761, 5.976], [10.151, 6.829, 10.908], [5.09, 1.649, 5.143], [9.194, 1.832, 6.185], [2.854, 1.719, 9.784], [3.954, 9.634, 12.065], [9.324, 9.931, 8.338], [8.008, 5.408, 10.476], [3.969, 6.852, 8.842], [2.619, 8.9, 7.454], [6.53, 4.688, 8.16], [10.447, 4.356, 10.017], [6.184, 0.953, 13.532], [3.077, 2.262, 8.286], [6.088, 8.315, 7.106], [6.265, 6.781, 6.615], [9.499, 5.702, 9.918], [3.612, 2.657, 12.241], [3.602, 1.123, 5.628], [6.818, 1.832, 12.324], [8.343, 5.433, 6.316], [1.749, 6.509, 7.816], [8.869, 2.882, 11.333], [1.287, 8.025, 12.382], [5.746, 3.326, 8.537], [9.188, 0.886, 9.009], [5.022, 7.695, 9.846], [5.972, 8.356, 8.738], [3.092, 10.142, 5.126], [4.138, 3.494, 8.386], [1.809, 9.569, 17.83], [0.742, 8.243, 21.638], [0.79, 9.994, 23.593], [2.064, 9.815, 20.125], [2.156, 9.993, 22.118], [1.909, 6.613, 19.802], [7.05, 10.046, 19.993], [7.405, 2.986, 22.137], [2.954, 8.273, 18.874], [5.994, 1.241, 21.648], [8.637, 2.561, 18.611], [3.59, 1.224, 18.833], [9.997, 4.737, 23.229], [2.065, 9.711, 14.918], [8.849, 9.99, 23.659], [0.993, 4.776, 19.52], [9.57, 8.688, 13.954], [8.516, 4.736, 21.85], [4.348, 3.597, 16.42], [7.405, 6.487, 22.136], [3.592, 9.991, 23.653], [8.851, 6.49, 23.658], [2.156, 2.992, 22.116], [5.034, 6.619, 18.966], [6.334, 8.144, 19.47], [0.217, 1.215, 14.728], [8.447, 2.717, 16.615], [7.408, 9.988, 22.132], [1.481, 1.822, 17.286], [6.648, 4.556, 17.639], [6.035, 2.986, 23.609], [5.99, 4.736, 21.65], [2.155, 6.493, 22.118], [3.271, 8.243, 21.834], [9.701, 9.756, 16.7], [8.52, 8.238, 21.845], [9.995, 8.239, 23.228], [6.072, 4.862, 19.531], [7.359, 6.464, 20.074], [5.991, 8.232, 21.65], [8.85, 2.986, 23.662], [9.997, 1.24, 23.227], [6.036, 6.484, 23.609], [3.459, 8.22, 14.981], [0.74, 4.741, 21.637], [3.284, 3.019, 17.996], [6.385, 1.626, 17.945], [1.523, 6.978, 15.156], [0.792, 2.992, 23.594], [6.41, 2.988, 16.364], [7.304, 3.106, 20.019], [4.738, 4.74, 23.231], [6.034, 9.988, 23.6], [2.55, 5.56, 15.991], [1.869, 2.997, 19.883], [3.274, 1.24, 21.832], [1.967, 4.626, 17.739], [4.738, 8.239, 23.231], [4.512, 3.692, 19.334], [6.627, 4.472, 14.864], [1.426, 0.984, 19.304], [3.269, 4.745, 21.835], [0.791, 6.49, 23.595], [5.486, 0.804, 19.521], [0.744, 1.246, 21.637], [4.74, 1.239, 23.229], [1.88, 4.172, 14.808], [9.953, 1.179, 19.026], [8.522, 1.239, 21.842], [0.898, 10.536, 16.313], [3.593, 2.991, 23.645], [3.593, 6.493, 23.65], [10.461, 1.566, 9.714], [0.537, 10.154, 13.118], [4.138, 6.074, 14.915], [4.488, 3.959, 13.736], [10.461, 6.782, 13.649], [9.809, 4.165, 18.776], [3.277, 7.347, 17.095], [7.782, 6.743, 15.407], [7.647, 9.052, 11.674], [5.123, 0.058, 12.671], [5.267, 8.577, 15.561], [5.768, 6.626, 16.625], [9.75, 8.543, 19.192], [4.663, 9.373, 19.203], [7.944, 9.04, 15.629], [10.516, 3.16, 15.519], [5.587, 2.018, 14.624], [7.096, 8.162, 17.693]]}, "run_times": ["melt and quench of 2 cells with the learned potential PET-MAD, 64 runs (162 atoms): 2,958 to 5,435 s each on 4 vCPUs (AMD EPYC, Intel Xeon).", "r²SCAN relaxation in VASP, 127 runs (162 atoms): 1,085 to 6,194 s each on 16 vCPUs (AMD EPYC, Intel Xeon).", "HSE06 single point in VASP, 4 runs (162 atoms): 1,265 to 1,934 s each on 16 vCPUs (AMD EPYC, Intel Xeon)."]}